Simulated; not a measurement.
{"property": "core-level binding energies and their shifts (XPS)", "surface": "hydroxylated anatase TiO₂(001), with 4.7 terminal OH per nm²", "species": "XeF2 (xenon difluoride), after a reaction on the surface. It is split into Xe (with no bond to the surface) and 2 × F (bonded to the surface's Ti). Within the adsorbate 2 Xe–F bonds opened. Within the slab 1 Ti–O bond opened and 1 O–O and 1 Ti–O bonds formed.", "structure_from": "r²SCAN+rVV10 in our DFT code relaxed it, after a search with a learned potential. That search was for the whole adsorbate and met this product on the way, so other products may lie lower, and the barrier to it wasn't calculated. In that functional it lies at -2.02 eV from the clean slab and the free adsorbate.", "series": ["Core levels of the products of the adsorption of fluorinating gases on hydroxylated anatase TiO₂(001), with 4.7 terminal OH per nm², changing the gas", "Core levels of the products of the adsorption of XeF2 on hydroxylated crystalline oxides, changing the oxide"], "slab": "The slab was cut from the bulk crystal, with 4 trilayers, of which the lowest 2 are held. Split water has opened every third row of its Ti–O–Ti bridges, at places that were sought with the learned potential PET-MAD and ranked in r²SCAN+rVV10. Its back has the same ending, which is held too. Here its cell has 12 H, 78 O, 36 Ti, Xe and 2 F in all, on 1.28 nm², which makes 0.78 of the added species per nm². The spacing of the opened rows is this cell's, and the slab leaves out the real clean face's reconstruction. One OH in six gives no hydrogen bond.", "definition": "A binding energy is the energy that takes one electron out of that atom's core shell, with the other electrons relaxed and the nuclei held, as in the main line of an X-ray photoelectron spectrum (XPS). It counts from the clean face's vacuum level, with the substrate's own lines held where they are on the clean face, as spectra are aligned in practice. A measured spectrum counts from the sample's Fermi level, and so lies several eV lower, so it's the distances between the lines here, the substrate's included, that compare with one. A shift is this line less the other, so that a positive one is a higher binding energy. Its initial-state part is the change in the depth of the shell's Kohn–Sham level without a hole, and its final-state part is the rest, which is negative where the hole is better screened. Satellites, multiplets and vibrations are left out.", "method": "Plane-wave PAW DFT in VASP 6.6.1, in r²SCAN, HSE06 and PBEsol, all on that one structure, with a cutoff of 450 eV, real-space projectors, Gaussian smearing of 0.05 eV, a shifted 2×2 mesh, and the Coulomb kernel cut off across the vacuum. The PAW files are H, O, Ti_sv, Xe_GW and F. Each energy is the difference of two self-consistent total energies, with and without the hole (ΔSCF). The hole is spherical and has no spin, and the rest of the core is frozen. The runs have no spin. The electron leaves the slab. Our own classical correction turns the thin slab, with a hole in every cell, into a thick solid with one hole. It treats the hole as a charge in a layered dielectric (after Komsa and Pasquarello, Phys. Rev. Lett. 110, 095505, 2013), whose permittivity is the slab's own answer to a field in r²SCAN. With a hole the bands' fillings are held, with few or no empty bands, so VASP's warnings of too few bands and of their order are expected. The energy is minimised until a step gains under 3 meV, or for at most 16 steps (twice, if those still gain over 30), in PBEsol from the ground state's orbitals, and then in each other functional from the last one's. That aims at the state which grows out of the ground state, though where the hole pulls an empty level down, electrons can drift into it. HSE06 took one point of that mesh, plus r²SCAN's change from there to the whole mesh. Charges are Bader's, from critic2, and count the hole's own. They're only a rough guide to a shift, since a hole makes its atom's basin swell, and the border between two atoms of one element moves easily. So a species' gain of Bader electrons overstates what the hole draws from the slab, most of all where its atom is bonded to the surface. A bond here is a distance within about 0.4 Å of the sum of two covalent radii.", "scale": "The calculation gives only differences, so each functional is made to match one measured line of each element, which no shift depends on: F 1s at 694.31 eV in HF gas (as given by Beach, 1985); Xe 3d5/2 at 676.7 eV in Xe gas (as given by Schippers et al., 2014); Ti 2p3/2 at 453.8 eV from the Fermi level in titanium (as given by the X-Ray Data Booklet), with HSE06 made to match r²SCAN on TiCl4 gas instead; O 1s at 539.9 eV in H2O gas (as given by Ozaki et al., 2016). ", "known_errors": "Our lab check was on OH, water and small molecules on oxides, half of them on TiO₂. r²SCAN missed 14 measured shifts between two lines of one element in one sample by 0.30 eV on average, or 11% of their mean size (HSE06 by 0.31 eV and PBEsol by 0.29 eV), and by 1.1 at most, and had the right sign in 14 of the 14 of 0.2 eV or more. It missed 4 distances between lines of unlike elements by 0.34 eV on average, or 0.16% (HSE06 by 0.26 eV and PBEsol by 0.53 eV), and by 0.5 at most. That met our own marks. It had no case like this one, with such a species on this sort of substrate, so these values' errors may be larger. A transition metal's own line in a compound is less sure: r²SCAN missed 6 measured shifts of Ti, Cr, Fe and Co between gases by 0.45 eV on average, or 18% (HSE06 by 0.30 eV). The scale of Ti is set in a metallic crystal, and carries over to other materials less well. On such scales r²SCAN's binding energies of gases were off from measurements by -0.1 to +0.1 eV for Sn, -1.2 to -0.3 eV for Ti, -1.1 to -0.3 eV for Cr, +0.3 to +0.4 eV for Fe and +0.2 to +0.9 eV for Co (at most 0.3%), and no other element was tested. A distance between such a line and another element's has that error too, and shifts between like compounds should be surer. On the molecules by which we chose the PAW files, r²SCAN's shifts differed on average from those of all-electron PySCF, whose whole core relaxes, by 0.03 eV for F (3%; 8 molecules; 0.01 eV in the final-state part alone), 0.04 eV for Xe (1%; 2 molecules; 0.05 eV in the final-state part alone), 0.09 eV for Ti (3%; 3 molecules; 0.10 eV in the final-state part alone) and 0.03 eV for O (2%; 8 molecules; 0.05 eV in the final-state part alone). In tests on a few insulators and semiconductors, a line moved by 0.03 eV on average and 0.16 at most with the holes twice as far apart, at the same coverage (21 holes, in PBEsol); by 0.03 eV on average and 0.10 at most with a thicker slab (9 holes, in PBEsol); by 0.01 eV on average and 0.08 at most with a finer k-mesh (15 holes, in PBEsol); by 0.03 eV on average and 0.13 at most with a cutoff of 600 eV and exact projectors (9 holes, in r²SCAN). Between our thin slabs of one compound, the distance of the substrate's own lines from each other varies by up to about 0.4 eV (0.7 in SrTiO₃). No shift of a surface species from a free molecule was checked against measurements, and such a one also has the error of the face's vacuum level. The lines are for this coverage, and include the field of the species in the other cells. In three PBEsol tests outside metals, a quarter of the coverage moved a line by 0.14 to 0.37 eV, or 14 to 27% of the species' change to the vacuum level. A line also depends on its structure: bonds 0.02 Å shorter moved one molecule's Hf 4f by 0.22 eV.", "not_calculated": "The lines of 1 further sort of atom in or beside the species.", "substrate": {"about": "Its own lines are of a hole on one atom near the clean slab's middle, which is only 5 Å under its outermost atoms, moved by their initial-state shifts to the mean of that element's atoms there.", "binding_energy_eV": {"Ti 2p3/2": {"r²SCAN": 463.5, "HSE06": 463.84, "PBEsol": 463.03}, "O 1s": {"r²SCAN": 535.65, "HSE06": 535.76, "PBEsol": 535.69}}, "standard_deviation_of_those_atoms'_levels_in_r²SCAN_eV": {"Ti": 0.06, "O": 0.12}, "electronic_permittivity_in_the_slab's_middle_in_r²SCAN": 5.7, "change_of_the_vacuum_level_from_the_clean_face's_in_r²SCAN_eV": 0.33}, "lines": [{"line": "F 1s", "atom": "F1", "which_is": "F, bonded to Ti of the surface", "atoms_like_it_with_itself": 2, "bond_lengths_ang": {"surface Ti": [1.77]}, "height_over_the_clean_face's_outermost_heavy_atom_ang": 0.3, "binding_energy_eV": {"r²SCAN": 689.41, "HSE06": 689.42, "PBEsol": 689.38}, "shifts": [{"from": "free XeF2's F bonded to Xe", "eV": {"r²SCAN": -1.94, "HSE06": -1.8, "PBEsol": -2.08}, "initial-state_part_in_r²SCAN_eV": -0.29, "final-state_part_in_r²SCAN_eV": -1.65}], "in_r²SCAN": {"bader_charge_without_and_with_the_hole_e": [-0.62, 0.04], "species'_gain_of_bader_electrons_with_the_hole": 0.32, "range_of_the_like_atoms'_initial-state_shifts_from_this_one_eV": [0.0, 0.16], "correction_for_the_hole's_images_already_included_eV": 2.5}}, {"line": "Xe 3d5/2", "atom": "Xe2", "which_is": "Xe (which has no bond to the surface)", "atoms_like_it_with_itself": 1, "height_over_the_clean_face's_outermost_heavy_atom_ang": 2.1, "binding_energy_eV": {"r²SCAN": 675.12, "HSE06": 675.11, "PBEsol": 675.07}, "shifts": [{"from": "free XeF2's Xe bonded to 2 F", "eV": {"r²SCAN": -4.5, "HSE06": -4.72, "PBEsol": -4.41}, "initial-state_part_in_r²SCAN_eV": -3.56, "final-state_part_in_r²SCAN_eV": -0.94}], "in_r²SCAN": {"bader_charge_without_and_with_the_hole_e": [0.02, 0.98], "species'_gain_of_bader_electrons_with_the_hole": 0.1, "correction_for_the_hole's_images_already_included_eV": 3.0}}, {"line": "Ti 2p3/2", "atom": "Ti3", "which_is": "surface Ti bonded to 5 O, and to F of the species", "atoms_like_it_with_itself": 2, "bond_lengths_ang": {"O": [1.76, 1.92, 1.95, 2.06, 2.39], "species F": [1.8]}, "height_over_the_clean_face's_outermost_heavy_atom_ang": -1.6, "binding_energy_eV": {"r²SCAN": 463.51, "HSE06": 463.79, "PBEsol": 463.06}, "shifts": [{"from": "the substrate's own line", "eV": {"r²SCAN": 0.01, "HSE06": -0.05, "PBEsol": 0.03}, "initial-state_part_in_r²SCAN_eV": -0.35, "final-state_part_in_r²SCAN_eV": 0.36}], "in_r²SCAN": {"bader_charge_without_and_with_the_hole_e": [2.33, 2.15], "range_of_the_like_atoms'_initial-state_shifts_from_this_one_eV": [0.0, 0.25], "correction_for_the_hole's_images_already_included_eV": 2.31}}, {"line": "O 1s", "atom": "O4", "which_is": "surface O bonded to O and 3 Ti", "atoms_like_it_with_itself": 1, "bond_lengths_ang": {"O": [1.44], "Ti": [2.1, 2.14, 2.17]}, "height_over_the_clean_face's_outermost_heavy_atom_ang": -2.0, "binding_energy_eV": {"r²SCAN": 538.19, "HSE06": 538.35, "PBEsol": 538.21}, "shifts": [{"from": "the substrate's own line", "eV": {"r²SCAN": 2.54, "HSE06": 2.59, "PBEsol": 2.52}, "initial-state_part_in_r²SCAN_eV": 2.02, "final-state_part_in_r²SCAN_eV": 0.52}], "in_r²SCAN": {"bader_charge_without_and_with_the_hole_e": [-0.69, -0.43], "correction_for_the_hole's_images_already_included_eV": 2.3}}, {"line": "Ti 2p3/2", "atom": "Ti5", "which_is": "surface Ti bonded to 6 O", "atoms_like_it_with_itself": 1, "bond_lengths_ang": {"O": [1.82, 1.86, 1.87, 1.89, 2.17, 2.21]}, "height_over_the_clean_face's_outermost_heavy_atom_ang": -1.4, "binding_energy_eV": {"r²SCAN": 463.24, "HSE06": 463.51, "PBEsol": 462.77}, "shifts": [{"from": "the substrate's own line", "eV": {"r²SCAN": -0.26, "HSE06": -0.33, "PBEsol": -0.27}, "initial-state_part_in_r²SCAN_eV": -0.6, "final-state_part_in_r²SCAN_eV": 0.34}], "in_r²SCAN": {"bader_charge_without_and_with_the_hole_e": [2.27, 2.06], "correction_for_the_hole's_images_already_included_eV": 2.34}}, {"line": "O 1s", "atom": "O6", "which_is": "surface O bonded to O and 2 Ti", "atoms_like_it_with_itself": 1, "bond_lengths_ang": {"O": [1.44], "Ti": [1.87, 2.39]}, "height_over_the_clean_face's_outermost_heavy_atom_ang": -1.5, "binding_energy_eV": {"r²SCAN": 538.01, "HSE06": 538.18, "PBEsol": 537.98}, "shifts": [{"from": "the substrate's own line", "eV": {"r²SCAN": 2.36, "HSE06": 2.42, "PBEsol": 2.3}, "initial-state_part_in_r²SCAN_eV": 1.8, "final-state_part_in_r²SCAN_eV": 0.56}], "in_r²SCAN": {"bader_charge_without_and_with_the_hole_e": [-0.56, -0.34], "correction_for_the_hole's_images_already_included_eV": 2.31}}], "agreement_of_the_functionals": {"shifts_whose_sign_they_agree_on": 5, "shifts_whose_sign_they_disagree_on": 0, "other_shifts_within_0.1_eV_of_zero_in_one_or_more": 1, "their_mean_span": "0.15 eV, or 8% of the shifts' mean size"}, "clean_face's_top_atoms'_binding_energies_in_r²SCAN_eV": ["O bonded to H and Ti, 0.1 Å deep: 536.17", "O bonded to H and Ti, 0.1 Å deep: 536.97", "Ti bonded to 5 O, 1.7 Å deep: 463.21", "O bonded to 2 Ti, 0.9 Å deep: 535.73", "O bonded to 3 Ti, 1.9 Å deep: 535.79", "O bonded to 3 Ti, 3.5 Å deep: 535.63"], "structure": {"about": "In Å, with z along the outward normal. The atoms with lines are numbered, and the rest of the species and the slab's nearest atoms follow.", "cell_ang": [[11.325, 0.0, 0.0], [0.0, 11.325, 0.0], [0.0, 0.0, 24.0]], "atoms": ["F1 0.00 0.00 0.00", "Xe2 -2.01 2.35 1.77", "Ti3 -0.12 3.77 -1.88", "O4 -1.80 6.95 -2.35", "Ti5 0.15 7.68 -1.72", "O6 -0.79 6.06 -1.83", "F 0.12 4.40 -0.21", "O -0.01 2.03 -1.69", "Ti -0.07 0.21 -1.76", "O 0.63 7.37 0.00", "O 1.90 7.60 -2.35", "O -0.56 9.42 -1.64", "O -1.99 3.80 -2.34", "O 1.74 4.07 -2.37", "O -0.11 3.91 -3.93", "Ti -1.85 7.61 -4.34", "Ti -3.86 7.17 -1.81", "O -0.03 7.69 -3.93", "H 0.49 6.51 0.41", "H -1.42 9.40 -1.19", "O -3.73 7.61 -3.69", "O -1.97 5.74 -4.76", "O -3.32 8.41 -0.66", "O -3.88 5.49 -1.15", "O 1.79 0.00 -2.24", "O -2.01 0.21 -2.21", "Ti -1.95 3.85 -4.30", "Ti 1.72 3.88 -4.31", "Ti 1.83 7.64 -4.31", "H 2.70 8.06 0.16", "O -2.00 9.50 -4.68"]}, "run_times": ["the ground state of a slab in VASP, in PBEsol and then r²SCAN, with its answer to a field (129 atoms): 1,275 s on 16 vCPUs (Intel Xeon).", "the ground state of a slab in VASP, in PBEsol and then r²SCAN and then HSE06 (129 atoms): 8,058 s on 16 vCPUs (AMD EPYC).", "a core hole of a slab in VASP, in PBEsol and then r²SCAN, 6 runs (129 atoms): 648 to 1,108 s each on 16 vCPUs (AMD EPYC, Intel Xeon).", "a core hole of a slab in VASP, in PBEsol and then r²SCAN and then HSE06, 6 runs (129 atoms): 2,539 to 4,247 s each on 16 vCPUs (AMD EPYC)."]}